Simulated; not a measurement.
{"film": "amorphous Ga–Zn oxide (Ga:Zn = 1:5)", "defect": "one added H", "method": "Plane-wave PAW DFT in VASP 6.6.1, with the potentials In_d, Ga_d_GW, Zn, O and H, at 450 eV, in a periodic amorphous cell of about 72 metal atoms, made self-consistent at the one k-point (¼, ¼, ¼). Each run begins with a rough one in PBEsol, which in a charged cell gives a BRMIX warning, as it starts from neutral atoms. Every run is a single point at a structure that r²SCAN relaxed in our DFT code, in a cell that a learned potential had quenched. A defect's structure is a minimum from a search about one site. It needn't be the lowest there, nor its charge the stable one. The cell has one defect for about 100 O, and a uniform background cancels any charge. Its O are matched to the perfect film's by the least movement, which also names any vacant site, and a distance from the defect is from the nearest of that site and its H. r²SCAN and LAK are meta-GGAs, and HSE06 is a screened hybrid. A quadrupole coupling, as NMR sees it, is C_Q = eQV_zz/h, where V_zz is the largest principal value in size of the electric field gradient at the nucleus, with the atoms at rest and no spin. η is that tensor's asymmetry, from 0 to 1, and near 1 the sign of C_Q means little. Q is 2.85783 for ²H, −25.58 for ¹⁷O, 772 for ¹¹⁵In, 107 for ⁷¹Ga and 122 for ⁶⁷Zn, in mb (Pyykkö, Mol. Phys. 116, 1328, 2018), the last good to 8%. The cores are frozen, so their polarisation is left out. The atoms described are any H, any hydroxyl's O, the nearest metal to any H on metal and, where electrons are trapped, the nearby metal or pair of metals whose spheres gain most s electrons in r²SCAN. Beside an H, those must also match the metals that hold the electrons in our DFT code. If that leaves no O or no metal, the most changed one is added, which is that within 4 Å whose 1s level the defect moves most, up or down. In, Ga and Zn count as bonded to O within 2.65, 2.35 and 2.5 Å, and to H within 2.45, 2.2 and 2.25, and H to O within 1.3.", "film's_making": "The film is modelled by 7 cubic, periodic and stoichiometric cells of 150 atoms, with no surface and no hydrogen of their own. A learned potential cooled each from a melt, at 30 K/ps from 1,900 to 700 K, at no pressure. Most compositions were cooled more slowly, but those like this one then tend to crystallise. 1 more of this film's cells was dropped for beginning to crystallise. r²SCAN relaxed the cells to zero pressure, though a cube keeps a shear stress of about 1 GPa, and aged them: it put a vacancy (neutral, and +2) or a proton at each O, or a hydride beside each metal atom, relaxed, undid that and relaxed again, and kept any form that was over 0.04 eV lower with no O–O or metal–metal bond. A wider search can still find lower ones. A sputtered or ALD film isn't made so, and its structure may differ.", "known_errors": "Against PySCF's r²SCAN with all electrons in 11 small molecules, the gradients at In, Ga and Zn were on average 10 to 12% too small with the usual potentials, and 2 to 4% with semicore ones, which free the next s and p shells. With either they were about 4% too small at O, and 3% too large at H. In four cells of amorphous InGaZnO₄, semicore potentials raised In's by 10%, Ga's by 9% and Zn's by 4%. No value here is corrected for that. In five defects' cells with the usual potentials, a cutoff of 600 eV or four k-points moved an element's in r²SCAN by under 1% on average. No larger cell was tried, and no second code has repeated a film.", "lab_check": "Against seven measured couplings of Zn, Ga and O in crystalline oxides and hydroxides, r²SCAN's median miss was 20%, which misses our bar of 15%, LAK's 20% and HSE06's 18%. r²SCAN's were 20 to 26% too small at three Ga, 43% at the one Zn, and up to 17% too large at three O. With semicore potentials, which we tried afterwards, its median miss was 18%. We found none at In or H, or in a film.", "series": "Quadrupole couplings: added H atoms in amorphous Ga–Zn oxide (Ga:Zn = 1:5)", "cell": {"name": "cell 2, site 108", "atoms_with_no_defect": "Ga12 Zn60 O78", "side_Å": 12.43, "film's_density_g/cm³": 5.27}, "charge": "−1", "hydrogen_is": "H on metal", "atoms_within_4_Å_of_the_defect_or_described_below,_by_their_numbers_in_this_cell,_xyz_in_Å": "H 150: 0.00 0.00 0.00; Zn 68: -0.09 1.61 -0.32; Zn 69: 0.50 -1.39 -1.00; Zn 27: 1.14 -0.53 1.49; O 118: 1.63 -2.08 0.45; O 124: -0.16 -0.12 2.77; O 108: -1.16 -2.23 -1.22; O 128: -1.98 1.86 -0.93; O 105: 1.15 2.16 -1.64; O 93: 2.11 -0.84 -1.96; O 131: -0.43 2.81 1.18; O 107: 2.68 0.60 1.41; Zn 17: -1.91 -0.77 2.62; Zn 39: -0.26 1.82 2.82; Ga 9: 2.43 0.99 -2.29; Ga 11: -3.34 1.20 0.14; Zn 20: -1.58 -3.18 0.66; O 94: -3.31 0.02 1.50; Zn 43: -1.56 -1.33 -3.05; O 149: -1.49 0.60 -3.43; Zn 52: 3.41 -1.71 -0.38", "about_this_form": ["This form came from a search for H on metal, which usually isn't the lowest at this charge: in r²SCAN a hydroxyl beside a metal–metal bond is often lower."], "nuclei": [{"nucleus": "²H of atom 150", "is": "an H on metal", "neighbours_(and_how_many_O_each_metal_has)": "Zn at 1.64 Å (3 O), Zn at 1.78 Å (3 O), Zn at 1.95 Å (3 O); nearest O at 2.68 and 2.78 Å", "C_Q_MHz": {"r²SCAN": 0.059, "LAK": 0.06, "HSE06": 0.06}, "η": {"r²SCAN": 0.43, "LAK": 0.44, "HSE06": 0.45}}, {"nucleus": "¹⁷O of atom 124", "is": "the most changed O within 4 Å", "neighbours_(and_how_many_O_each_metal_has)": "Zn at 1.87 Å (4 O), Zn at 1.88 Å (3 O), Zn at 1.94 Å (4 O)", "from_the_defect_Å": 2.78, "in_the_perfect_film": "Zn at 1.92 Å (3 O), Zn at 1.95 Å (4 O), Zn at 2.01 Å (4 O), Zn at 2.20 Å (4 O)", "moved_from_there_Å": 1.12, "in_the_perfect_film_in_r²SCAN": {"C_Q_MHz": -2.67, "η": 0.21}, "C_Q_MHz": {"r²SCAN": 3.87, "LAK": 3.61, "HSE06": 3.93}, "η": {"r²SCAN": 0.57, "LAK": 0.57, "HSE06": 0.59}}, {"nucleus": "⁶⁷Zn of atom 68", "is": "the nearest metal to an H on metal", "neighbours": "O at 1.89, 1.95 and 2.01 Å; H at 1.64 Å; nearest metal Zn at 3.06 Å", "from_the_defect_Å": 1.64, "in_the_perfect_film": "O at 1.89, 1.95, 1.97 and 2.20 Å; nearest metal Zn at 2.83 Å", "moved_from_there_Å": 0.33, "in_the_perfect_film_in_r²SCAN": {"C_Q_MHz": 21.0, "η": 0.84}, "C_Q_MHz": {"r²SCAN": 15.7, "LAK": 16.1, "HSE06": 16.4}, "η": {"r²SCAN": 0.83, "LAK": 0.79, "HSE06": 0.82}}], "other_atoms_within_4_Å": {"columns": "the atom (and its neighbours), its distance from the defect in Å, C_Q in MHz in the perfect film in r²SCAN, the same here in r²SCAN, LAK and HSE06, and η here in r²SCAN", "rows": ["Zn 69 (3 O and 1 H, was 3 O) 1.78 53.8 -25.9 -26.1 -27.2 0.65", "Zn 27 (3 O and 1 H, was 3 O) 1.95 51.9 38.2 38.7 39.1 0.45", "O 118 (Zn4) 2.68 -1.91 1.71 1.61 1.81 0.69", "O 108 (Zn4) 2.80 3.50 4.15 3.76 4.34 0.48", "O 128 (Ga2Zn) 2.87 5.32 -4.47 -4.31 -4.62 0.95", "O 105 (GaZn2) 2.95 6.02 5.03 4.66 5.25 0.18", "O 93 (GaZn3) 3.00 -2.90 -2.84 -2.73 -2.94 0.28", "O 131 (Zn4) 3.08 2.29 1.52 1.43 1.56 0.50", "O 107 (Zn3) 3.08 4.44 4.57 4.17 4.78 0.81", "Zn 17 (4 O) 3.34 24.8 26.4 26.7 27.1 0.82", "Zn 39 (4 O) 3.36 14.0 -7.5 -7.6 -7.7 0.78", "Ga 9 (4 O) 3.48 -10.9 -13.0 -13.0 -13.6 1.00", "Ga 11 (4 O) 3.55 -22.6 -22.5 -22.5 -23.5 0.44", "Zn 20 (4 O) 3.61 20.4 16.2 16.6 16.5 0.24", "O 94 (GaZn2) 3.63 -4.58 -5.14 -4.82 -5.34 0.92", "Zn 43 (4 O) 3.68 -19.5 -17.3 -17.5 -18.0 0.84", "O 149 (GaZn2) 3.79 4.92 5.39 5.08 5.53 0.57", "Zn 52 (5 O) 3.84 16.6 -16.3 -16.6 -16.9 0.81"]}, "run_times": ["r²SCAN ground state, with core levels and field gradients, in VASP, 2 runs (150 to 151 atoms): 302 to 541 s each on 16 vCPUs (AMD EPYC, Intel Xeon).", "LAK ground state, with core levels and field gradients, in VASP (151 atoms): 577 s on 16 vCPUs (AMD EPYC).", "HSE06 ground state, with core levels and field gradients, in VASP (151 atoms): 3,161 s on 16 vCPUs (Intel Xeon)."]}